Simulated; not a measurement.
{"formula": "AcSbF8", "space_group": "P2_1/m", "property": "relaxed structure and formation energy", "method": {"name": "r²SCAN", "program": "dft", "known_error": "On oxides and halides in our tests, it missed measured formation enthalpies by 0.07 eV per atom and volumes by 1% on average."}, "notes": ["A learned potential took the relaxation's first steps, and DFT finished it. No distortion of lower symmetry was looked for, except any that an order of spins or orbitals brings, so the crystal may be unstable against one.", "The values with spin–orbit coupling rest on a further run, with no atom moved. All the others leave it out.", "The hull is built from a list of measured and predicted phases of these elements, in the same method. Most of those were relaxed by a learned potential and then loosely by DFT, which in a few left the potential's cell as it was.", "A label such as F1 counts that element's sites, in the structure's order.", "The formation energy is relative to fcc Ac, rhombohedral Sb and F₂ molecules.", "Our list of phases has no other structure of this formula, so none was compared.", "Actinium has no stable isotope, so this crystal is radioactive.", "The gap of a halide in r²SCAN is typically 25 to 35% too narrow, by our tests."], "values": {"formation_energy_eV_per_atom": -3.286, "energy_above_hull_meV_per_atom": 0, "cohesive_energy_eV_per_atom": 4.6, "band_gap_eV": 4.87, "gap_is_direct": true, "least_direct_gap_eV": 4.87, "density_g_per_cm3": 5.06, "volume_Å3_per_atom": 16.45, "magnetic_order": "none", "formation_energy_with_spin_orbit_eV_per_atom": -3.279, "band_gap_with_spin_orbit_eV": 4.77, "least_direct_gap_with_spin_orbit_eV": 4.77, "dimensions_of_bonding": 3, "is_polar": false, "nearest_neighbours_Å": {"Sb–F": 1.86, "Ac–F": 2.41}, "neighbours": {"Ac": "9 F at 2.41 to 2.79 Å", "Sb": "6 F (1 at 1.86, 1 at 1.90 and 4 at 1.91 Å) [SbF₆ octahedron, angles 85 to 95°]", "F1": "1 Sb at 1.86 Å", "F2, F3, F4 and F6": "1 Sb at 1.90 to 1.91 Å and 1 Ac at 2.65 to 2.79 Å", "F5": "2 Ac at 2.41 and 2.42 Å (113° apart)"}, "lowest_mixture_of_other_formulas": [{"formula": "SbF5", "space_group": "I4/m", "share_of_atoms": 0.6, "formation_energy_eV_per_atom": -2.399, "structure_is_by_analogy": true}, {"formula": "AcF3", "space_group": "P6_3cm", "share_of_atoms": 0.4, "formation_energy_eV_per_atom": -4.577, "structure_is_by_analogy": true}], "energy_above_that_mixture_meV_per_atom": -16}, "structure": {"cell": {"a": 6.494, "b": 7.019, "c": 7.487, "beta": 105.45}, "sites": [["Ac", "2e", 0.0856, 0.25, 0.4087], ["Sb", "2e", 0.6937, 0.25, 0.8067], ["F", "2e", 0.4599, 0.25, 0.905], ["F", "2e", 0.5139, 0.25, 0.5611], ["F", "2e", 0.8813, 0.25, 0.0515], ["F", "2e", 0.9436, 0.25, 0.7192], ["F", "4f", 0.1984, 0.5232, 0.6053], ["F", "4f", 0.286, 0.0205, 0.2016]], "relaxed_in": "r²SCAN", "before_relaxation": {"source": "a guess, made by putting other elements into another crystal's structure, and relaxing or resizing it with learned potentials", "space_group": "P2_1/m", "cell": {"a": 6.457, "b": 6.958, "c": 7.442, "beta": 105.52}, "sites": [["Ac", "2e", 0.0859, 0.25, 0.4081], ["Sb", "2e", 0.6848, 0.25, 0.8008], ["F", "2e", 0.4377, 0.25, 0.8865], ["F", "2e", 0.5113, 0.25, 0.5487], ["F", "2e", 0.8631, 0.25, 0.0528], ["F", "2e", 0.944, 0.25, 0.721], ["F", "4f", 0.1991, 0.5246, 0.6023], ["F", "4f", 0.2919, 0.0245, 0.2063]]}}, "notes_on_the_results": {"notes": ["Through its 9 F, Ac shares edges with 2 Ac, and corners with 5 Sb. Through its 6 F, Sb shares corners with 5 Ac.", "No moments survive from a start with parallel spins.", "The band gap is direct, at Γ. The valence bands are as high at the zone-boundary point k = (0.5, 0, 0), to within 0.01 eV. Here k is in the reciprocal axes of the conventional cell."]}, "run_times": {"relaxation_and_ground_state": ["The learned potential PET-MAD, first guess at the structure, which DFT may not use (20 atoms): 21 s on 4 vCPUs (Intel Xeon).", "r²SCAN single point, 2 runs (20 atoms): 29 s (3×3×3 k-mesh) and 1.9 min (30 k-points, spin-polarised) on 4 vCPUs (Intel Xeon).", "r²SCAN single point (20 atoms, 120 k-points): 11 s on 16 vCPUs (AMD EPYC).", "r²SCAN relaxation (20 atoms, 30 k-points, 10 steps): 41 s on 16 vCPUs (AMD EPYC).", "r²SCAN single point with band energies, 2 runs (20 atoms, 30 k-points): 12 s (bands at 35 k-points) and 15 s (bands at 76 k-points) on 16 vCPUs (AMD EPYC).", "r²SCAN+SOC single point with band energies (20 atoms, 3×3×3 k-mesh, bands at 13 k-points): 60 s on 16 vCPUs (AMD EPYC).", "Together these used 48 vCPU-minutes."]}}